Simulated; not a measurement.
{"formula": "Cs3BP2", "space_group": "C2/c", "property": "vacancy", "of": {"defect": "Cs vacancy", "site": ["Cs", "4e", 0, 0.1593, 0.25], "charge": 0}, "method": {"name": "r²SCAN+rVV10 supercell, relaxed in a fixed cell", "program": "dft", "known_error": "In 25 pure metals the vacancy's energy was 0.3 eV from the measured one on average and up to 1.1 eV off, and five vacancies other than O's in compounds with a gap were 0.2 to 1.1 eV too low; no alloy or metallic compound was checked, and of magnetic compounds only two oxides, whose O vacancies were 0.3 and 0.9 eV too high."}, "notes": ["It is in a supercell of 60 atoms that repeats every 13.3 Å.", "In the compound the chemical potential of Cs is at most its element's, and wherever it is lower, the vacancy costs less by as much.", "This functional tends to spread holes that may really be localised, with a distortion and a deep level, and no starting structure was made to localise a single one.", "Only the neutral defect was calculated, though in a crystal with a gap a charged one may cost less.", "An element's sites are numbered in the order in which the structure lists them.", "The remaining notes are on the crystal's structure and ground state.", "The gap in r²SCAN+rVV10 is typically 20 to 30% too narrow, by our tests."], "structure": {"cell": {"a": 9.76, "b": 9.581, "c": 9.824, "beta": 109.77}, "sites": [["Cs", "4e", 0, 0.1593, 0.25], ["Cs", "8f", 0.2032, 0.4495, 0.9823], ["B", "4e", 0, 0.788, 0.25], ["P", "8f", 0.1188, 0.2142, 0.6481]], "relaxed_in": "r²SCAN+rVV10", "starting_structure": "a measured one from the Crystallography Open Database"}, "values": {"formation_energy_with_its_atom_put_in_its_element_eV": 2.35, "the_same_with_no_atom_moved_eV": 2.72, "element_as": "bcc Cs (space group Im-3m)", "change_of_net_moment_muB": 0.9}, "ground_state": {"method": "r²SCAN+rVV10", "program": "dft", "energy_above_hull_meV_per_atom": 0, "magnetic_order": "none"}, "notes_on_the_results": {"notes": ["Of the sites that DFT relaxed, the cheapest is Cs1.", "Relaxing moves the nearest atoms: 1 B by 0.17 Å outwards; 6 P by 0.16 Å outwards on average; 2 Cs by 0.42 Å inwards on average.", "The crystal's gap in r²SCAN+rVV10 is 2.06 eV, and the vacancy leaves 1.0 holes in the valence band or near it. Electrons or holes crowd the band of so small a cell, and an estimate of that, 0.03 eV, has been taken off the energy.", "A learned potential (PET-OMat) gave DFT its first guesses, and found no other low minimum by pushing the atoms around this vacancy. From the undistorted crystal, DFT reached the same energy. Also relaxed: Cs2, 0.04 eV higher (its largest move is Cs's 0.53 Å)."]}, "run_times": {"this_property": ["The learned potential PET-OMat, relaxations of a supercell with a vacancy (59 atoms, 2 defect positions): 46 s on 16 vCPUs (Intel Xeon).", "r²SCAN+rVV10 relaxation in a fixed cell, 9 runs (4 k-points): from 27 s (59 atoms, 4 steps) to 41 s (59 atoms, spin-polarised, 3 steps) on 16 vCPUs (AMD EPYC), summing to 5.0 min.", "r²SCAN+rVV10 single point, 12 runs (59 atoms, spin-polarised): from 33 s (4 k-points) to 76 s (8 k-points) on 16 vCPUs (AMD EPYC), summing to 9.5 min.", "r²SCAN+rVV10 single point, 2 runs (12 atoms): 11 s (20 k-points) and 15 s (40 k-points) on 4 vCPUs (AMD EPYC).", "Together these used 4.1 vCPU-hours.", "Its runs, timed or not, include those on the perfect crystal, but not any shared ones behind its element's energy."]}}